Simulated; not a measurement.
{"formula": "Y2Rh2Cu", "space_group": "Immm", "property": "relaxed structure and formation energy", "method": {"name": "r²SCAN", "program": "dft", "known_error": "On alloys and other crystals with few anions or none in our tests, it missed measured formation enthalpies by 0.05 eV per atom and volumes by 1.5% on average. Its competing phases and elements may have used one too. Put on one zero, their energies agreed within 0.13 meV per atom in nine of ten, but about one magnetic run in fifty ended in another state."}, "notes": ["A learned potential took the relaxation's first steps, and DFT finished it. No distortion of lower symmetry was looked for, except any that an order of spins or orbitals brings, so the crystal may be unstable against one.", "The hull is built from a list of measured and predicted phases of these elements, in the same method. Most of those were relaxed by a learned potential and then loosely by DFT, which in a few left the potential's cell as it was.", "In our tests the cohesive energies of 22 transition metals missed by 0.4 eV per atom on average, and a compound carries its elements' errors in proportion.", "The states at the Fermi level are averaged over about 0.1 eV.", "The formation energy is relative to hcp Y (ferromagnetic in r²SCAN, unlike the real metal; the moments lower that metal by about 40 meV per Y atom), fcc Rh and fcc Cu.", "Our list of phases has no other structure of this formula, so none was compared."], "structure": {"cell": {"a": 4.126, "b": 5.787, "c": 8.065}, "sites": [["Y", "4i", 0, 0, 0.2954], ["Rh", "4g", 0, 0.2632, 0], ["Cu", "2b", 0, 0.5, 0.5]], "relaxed_in": "r²SCAN", "before_relaxation": {"source": "a calculated one from the Alexandria database", "space_group": "Immm", "cell": {"a": 4.16, "b": 5.839, "c": 8.139}, "sites": [["Y", "4i", 0, 0, 0.2947], ["Rh", "4g", 0, 0.2663, 0], ["Cu", "2b", 0, 0.5, 0.5]]}}, "values": {"formation_energy_eV_per_atom": -0.68, "energy_above_hull_meV_per_atom": 27, "cohesive_energy_eV_per_atom": 5.28, "band_gap_eV": 0.0, "states_at_fermi_level_per_eV_per_atom": 0.52, "unenhanced_sommerfeld_coefficient_mJ_per_K2_per_mol_of_atoms": 1.23, "density_g_per_cm3": 7.71, "volume_Å3_per_atom": 19.26, "magnetic_order": "none", "dimensions_of_bonding": 3, "is_polar": false, "nearest_neighbours_Å": {"Rh–Cu": 2.56, "Y–Rh": 2.83}, "neighbours": {"Y": "6 Rh (2 at 2.83 and 4 at 2.98 Å), 4 Cu (2 at 3.15 and 2 at 3.33 Å) and 5 Y (1 at 3.30 and 4 at 3.63 Å)", "Rh": "2 Cu at 2.56 Å, 2 Rh at 2.74 and 3.05 Å and 6 Y (2 at 2.83 and 4 at 2.98 Å)", "Cu": "4 Rh at 2.56 Å and 8 Y (4 at 3.15 and 4 at 3.33 Å) [distorted icosahedron]"}, "lowest_mixture_of_other_formulas": [{"formula": "YRh", "space_group": "Pm-3m", "share_of_atoms": 0.7, "formation_energy_eV_per_atom": -0.874, "structure_is_from": "the Materials Project"}, {"formula": "YRhCu4", "space_group": "Cmmm", "share_of_atoms": 0.3, "formation_energy_eV_per_atom": -0.317, "structure_is_by_analogy": true}], "energy_above_that_mixture_meV_per_atom": 27}, "notes_on_the_results": {"notes": ["The relaxed crystal is itself among the listed phases, one from Alexandria.", "No lower state came from starting with parallel or opposed spins."]}, "run_times": {"relaxation_and_ground_state": ["The learned potential PET-MAD, first guess at the structure, which DFT may not use (5 atoms): 28 s on 4 vCPUs (AMD EPYC).", "r²SCAN single point, 9 runs: from 7 s (5 atoms, 360 k-points, light settings) to 22 s (10 atoms, 180 k-points, spin-polarised, light settings) on 4 vCPUs (AMD EPYC), summing to 2.1 min.", "r²SCAN single point, 2 runs (10 atoms, 180 k-points, spin-polarised, light settings): 11 s each on 16 vCPUs (AMD EPYC).", "r²SCAN relaxation (5 atoms, 576 k-points, 5 steps): 6 s on 16 vCPUs (AMD EPYC).", "r²SCAN single point with band energies (5 atoms, 576 k-points, bands at 331 k-points): 23 s on 4 vCPUs (AMD EPYC).", "Together these used 19 vCPU-minutes."]}}